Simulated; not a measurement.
{"material": "amorphous SiO₂/largely crystalline HfO₂ with an oxide layer of 75% Sn and 25% Y", "family": "dipole layers between amorphous silica and largely crystalline hafnia", "design": {"dopant": "Sn", "codopant": "Y", "share": 25}, "added_cations_1e14_per_cm2": {"Sn": 5.44, "Y": 1.81}, "method": "Learned potentials made this structure. NEP89 quenched the two films, and PET-MAD relaxed them, and then, with every mass set to 25 u, melted the middle of the stack at 5000 K, held it at 3200 K for 4.5 ps, cooled it to 1400 K in 9 ps and then to 100 K, and relaxed it. r²SCAN at 500 eV (PAW, Γ point, dipole correction) then relaxed it for up to 12 steps, towards 0.12 eV/Å. Atoms tagged 0 stayed where the potentials put them, and those tagged 2 moved as one body. The undoped stacks' and crystalline oxides' values were calculated beforehand in the DFT code, with the same PAW files. A threshold shift is the vacuum step of a blank, which is the same stack with a layer of HfO₂, less this stack's.", "check_against_measurements": "This method missed its check: for six elements, differences between mean shifts were 0.32 V off, where 0.25 was allowed and predicting no change gives 0.44. That supports a large change's direction, and not its size. The other quantities are unchecked. No measured shift was compared for Sn. Measured with Y alone, in other stacks: −0.14 V for 0.1 nm of its oxide, and −0.22 V for 0.7 nm (Zheng et al., IEEE Transactions on Electron Devices, 2022).", "limits": "There is no silicon channel, gate metal or fixed charge, and the layer was put at the interface by hand. The potentials have no explicit long-range electrostatics. PET-MAD's energies favour large dipoles more than r²SCAN's do, so it probably exaggerates differences between layers. The slab's free faces can set its gap. The melt's height is fixed by an assumed volume for each oxide, which the added thickness mostly repeats.", "note": "This is one small glass. Its step scatters from glass to glass by 0.6 to 1.2 V, depending on the layer, so only the mean of many is a prediction. A state's shares are as the DFT code divides it among the atoms, and another division would give other shares.", "zero_of_the_shifts": "The blank only adds HfO₂ to HfO₂, which should shift nothing, yet its vacuum step lies 0.26 ± 0.05 V from that of the stack with no layer, for an unknown cause. So the zero of these shifts is unsure by about that much, and those from the blank were mostly more negative than the measured ones. This layer's mean shift is negative from the blank and positive from the stack with no layer, so the calculation doesn't show which way it moves a threshold.", "threshold_shift_of_all_cells_V": {"mean": -0.056, "standard_error": 0.067, "cells": 123, "mean_from_the_stack_with_no_layer": 0.187}, "r2SCAN": {"vacuum_step_hafnia_less_silica_eV": -1.161, "slab_gap_eV": 3.565, "highest_filled_state_shares": {"O": 0.95, "Si": 0.0, "Hf": 0.05, "Sn": 0.0, "Y": 0.0}, "lowest_empty_state_shares": {"O": 0.6, "Si": 0.03, "Hf": 0.08, "Sn": 0.27, "Y": 0.02}, "threshold_shift_V": 0.016, "largest_force_left_eV_per_angstrom": 0.104, "dopants": {"Sn": {"effective_coordination_number": 5.44, "oxygen_bond_angstrom": 2.042, "share_of_its_oxygens_on_Si": 0.3, "share_of_its_oxygens_on_Hf": 0.7}, "Y": {"effective_coordination_number": 5.07, "oxygen_bond_angstrom": 2.258, "share_of_its_oxygens_on_Si": 0.45, "share_of_its_oxygens_on_Hf": 0.64}}, "Si_O_Si_bridges": 42, "oxygens_on_one_Si": 12, "O_O_bonds": 0}, "structure_from_the_learned_potentials": {"cell_angstrom": [10.5, 10.5, 29.0], "elements": "O O O O O O O O O Si O O Si Si O Si Si Si O O O O O O O Si O O O O O Si O O O O O O O O O O Si Si Si O Si O O O Si O O O Si Si O O Si Si Si O Si O Si Si O O Si O Si Si O Hf O O Hf Hf Hf O O Hf Hf O O O O Hf O O O O Hf Hf Hf Hf Hf O O O O Hf Hf O O O Hf O Hf O O O Hf Hf O O Hf O O Hf O Hf O O O Hf Hf O O O O O O Hf O O O O O O O O O O Sn O O Sn O O O O Y Sn O Sn Y O O O O O O Sn Sn O O", "tags": "01101110110101000101001000100111001000011100110111111101000100000100111121112212122111121122111111222112222212221121222222121221111122122212111111111111111111111111111", "positions_angstrom": [[2.528, 2.356, 7.667], [2.9, 8.017, 10.874], [9.624, 0.331, 10.702], [9.384, 2.866, 5.394], [9.804, 9.788, 13.322], [0.909, 1.118, 12.541], [0.768, 3.591, 14.23], [5.701, 1.542, 8.052], [4.025, 2.008, 10.119], [1.698, 7.849, 9.821], [9.777, 0.232, 5.663], [0.749, 6.712, 10.448], [1.121, 2.605, 8.441], [6.968, 1.694, 12.256], [4.651, 5.591, 5.124], [5.046, 5.304, 8.278], [5.757, 1.38, 6.439], [9.895, 9.639, 9.667], [10.267, 6.33, 7.479], [6.583, 2.022, 15.59], [6.161, 8.542, 7.781], [0.676, 4.146, 8.284], [7.469, 8.518, 12.497], [8.3, 8.687, 6.112], [2.06, 7.514, 8.265], [2.782, 2.344, 6.048], [3.226, 10.478, 11.915], [6.246, 7.569, 5.338], [6.214, 5.723, 7.246], [6.268, 0.325, 12.87], [0.974, 9.298, 9.776], [10.071, 5.767, 11.004], [2.756, 3.814, 5.36], [6.211, 10.37, 5.965], [6.559, 1.979, 10.687], [10.495, 1.789, 7.599], [9.468, 9.701, 8.118], [2.093, 6.323, 5.955], [4.251, 1.66, 5.826], [4.961, 9.227, 10.012], [1.126, 2.145, 9.951], [6.805, 7.346, 10.231], [6.706, 8.83, 6.284], [8.045, 3.649, 5.98], [6.204, 9.226, 13.238], [1.776, 10.405, 18.243], [3.29, 5.213, 5.943], [2.236, 5.637, 13.53], [2.673, 3.441, 12.382], [4.718, 6.677, 9.08], [3.974, 9.14, 11.315], [5.515, 3.996, 9.155], [6.43, 2.973, 13.175], [8.918, 6.506, 11.898], [1.117, 7.121, 6.993], [6.91, 3.376, 14.732], [1.428, 1.684, 5.399], [7.371, 4.934, 5.152], [9.78, 4.975, 8.246], [9.858, 0.582, 12.312], [6.162, 5.963, 5.641], [6.855, 2.518, 6.004], [9.676, 9.382, 6.547], [8.59, 4.231, 7.42], [10.389, 1.69, 5.967], [5.686, 7.978, 9.229], [3.717, 4.89, 7.473], [0.492, 8.458, 6.302], [8.014, 7.701, 11.228], [9.243, 5.192, 9.742], [5.449, 2.369, 9.485], [1.396, 4.342, 12.983], [3.484, 9.113, 23.876], [5.938, 7.068, 15.873], [6.963, 2.709, 19.611], [5.636, 8.175, 17.554], [1.735, 2.712, 23.446], [1.735, 7.961, 23.443], [1.472, 2.824, 15.912], [6.987, 6.672, 23.812], [3.482, 2.9, 19.937], [3.484, 5.297, 22.345], [5.235, 7.96, 23.444], [3.494, 2.36, 15.072], [10.319, 3.776, 16.754], [5.314, 0.263, 18.079], [7.014, 5.603, 20.18], [10.488, 0.047, 22.345], [0.32, 8.044, 19.461], [3.792, 10.247, 15.966], [10.483, 3.863, 23.869], [5.234, 9.427, 22.056], [1.844, 1.462, 19.686], [5.183, 1.74, 19.686], [3.485, 9.338, 17.854], [10.283, 9.604, 18.317], [5.274, 6.692, 19.657], [8.603, 8.295, 18.325], [10.486, 6.673, 23.812], [3.486, 1.423, 23.818], [1.736, 4.176, 22.054], [6.975, 9.479, 18.612], [9.9, 8.321, 14.751], [8.737, 9.431, 22.052], [1.737, 1.45, 21.864], [8.738, 6.702, 21.858], [8.735, 2.71, 23.439], [10.486, 9.114, 23.87], [8.573, 1.65, 19.811], [6.982, 3.861, 23.865], [5.232, 1.448, 21.858], [6.986, 1.421, 23.809], [8.612, 6.788, 19.716], [1.921, 6.941, 19.81], [5.235, 6.699, 21.86], [8.434, 3.845, 14.828], [5.233, 2.711, 23.439], [8.734, 4.18, 22.051], [8.74, 1.451, 21.856], [10.484, 5.296, 22.344], [1.738, 6.698, 21.86], [6.985, 0.045, 22.343], [0.009, 0.271, 20.159], [3.485, 3.864, 23.872], [0.138, 6.43, 15.412], [6.984, 5.296, 22.344], [3.485, 0.046, 22.349], [1.772, 5.471, 18.429], [10.085, 9.26, 16.343], [3.519, 0.348, 20.154], [3.572, 5.577, 20.25], [10.319, 2.724, 19.684], [1.738, 9.425, 22.052], [8.736, 7.963, 23.44], [6.913, 0.231, 20.24], [3.485, 6.672, 23.816], [10.485, 1.422, 23.816], [5.232, 4.178, 22.049], [3.593, 8.071, 19.515], [6.986, 9.112, 23.869], [6.001, 4.68, 15.15], [10.406, 5.596, 20.26], [6.799, 8.069, 19.991], [1.433, 8.345, 14.41], [4.845, 1.428, 16.292], [6.24, 8.755, 14.777], [4.228, 6.666, 14.968], [9.127, 5.255, 16.017], [2.504, 7.867, 17.03], [8.01, 6.87, 15.511], [1.052, 1.004, 15.57], [4.929, 5.656, 17.96], [4.036, 4.413, 14.262], [2.21, 6.677, 15.418], [2.75, 4.708, 16.109], [3.482, 4.261, 18.279], [2.188, 10.398, 14.278], [4.824, 8.63, 12.597], [9.005, 5.535, 18.069], [0.263, 4.617, 11.876], [8.588, 0.351, 18.26], [9.056, 8.417, 10.264], [1.88, 2.812, 18.014], [2.46, 1.75, 11.283], [0.122, 4.346, 18.648], [4.746, 2.728, 17.786], [8.57, 1.575, 12.568]]}, "structure_after_r2SCAN": {"cell_angstrom": [10.5, 10.5, 29.0], "elements": "O O O O O O O O O Si O O Si Si O Si Si Si O O O O O O O Si O O O O O Si O O O O O O O O O O Si Si Si O Si O O O Si O O O Si Si O O Si Si Si O Si O Si Si O O Si O Si Si O Hf O O Hf Hf Hf O O Hf Hf O O O O Hf O O O O Hf Hf Hf Hf Hf O O O O Hf Hf O O O Hf O Hf O O O Hf Hf O O Hf O O Hf O Hf O O O Hf Hf O O O O O O Hf O O O O O O O O O O Sn O O Sn O O O O Y Sn O Sn Y O O O O O O Sn Sn O O", "tags": "01101110110101000101001000100111001000011100110111111101000100000100111121112212122111121122111111222112222212221121222222121221111122122212111111111111111111111111111", "positions_angstrom": [[2.528, 2.356, 7.667], [2.894, 8.023, 10.863], [9.638, 0.506, 10.566], [9.384, 2.866, 5.394], [9.895, 9.848, 13.073], [0.899, 1.257, 12.452], [0.719, 3.69, 13.968], [5.701, 1.542, 8.052], [4.081, 1.983, 10.126], [1.692, 7.906, 9.804], [9.777, 0.232, 5.663], [0.686, 6.815, 10.405], [1.121, 2.605, 8.441], [6.96, 1.727, 12.149], [4.651, 5.591, 5.124], [5.046, 5.304, 8.278], [5.757, 1.38, 6.439], [9.921, 9.728, 9.65], [10.267, 6.33, 7.479], [6.571, 2.101, 15.328], [6.161, 8.542, 7.781], [0.676, 4.146, 8.284], [7.529, 8.587, 12.588], [8.3, 8.687, 6.112], [2.06, 7.514, 8.265], [2.782, 2.344, 6.048], [3.183, 10.479, 11.875], [6.246, 7.569, 5.338], [6.214, 5.723, 7.246], [6.25, 0.381, 12.793], [0.998, 9.372, 9.755], [10.022, 5.854, 10.932], [2.756, 3.814, 5.36], [6.211, 10.37, 5.965], [6.629, 1.956, 10.57], [10.495, 1.789, 7.599], [9.468, 9.701, 8.118], [2.093, 6.323, 5.955], [4.251, 1.66, 5.826], [4.898, 9.268, 9.936], [1.158, 2.14, 9.934], [6.804, 7.476, 10.277], [6.706, 8.83, 6.284], [8.045, 3.649, 5.98], [6.19, 9.298, 13.237], [1.736, 10.55, 17.836], [3.29, 5.213, 5.943], [2.223, 5.723, 13.267], [2.682, 3.553, 12.158], [4.755, 6.668, 9.11], [3.961, 9.164, 11.274], [5.512, 4.002, 9.151], [6.345, 3.047, 12.948], [8.93, 6.6, 11.899], [1.117, 7.121, 6.993], [6.873, 3.458, 14.482], [1.428, 1.684, 5.399], [7.371, 4.934, 5.152], [9.78, 4.975, 8.246], [9.867, 0.706, 12.177], [6.162, 5.963, 5.641], [6.855, 2.518, 6.004], [9.676, 9.382, 6.547], [8.59, 4.231, 7.42], [10.389, 1.69, 5.967], [5.673, 8.009, 9.229], [3.717, 4.89, 7.473], [0.492, 8.458, 6.302], [8.022, 7.818, 11.26], [9.164, 5.294, 9.69], [5.473, 2.374, 9.454], [1.39, 4.428, 12.749], [3.48, 9.272, 23.387], [5.855, 6.996, 15.721], [6.966, 2.878, 19.089], [5.559, 8.276, 17.348], [1.731, 2.872, 22.956], [1.732, 8.121, 22.954], [1.463, 2.913, 15.607], [6.983, 6.832, 23.323], [3.504, 3.054, 19.534], [3.48, 5.457, 21.856], [5.231, 8.12, 22.955], [3.439, 2.474, 14.702], [10.255, 3.827, 16.419], [5.31, 0.409, 17.632], [6.99, 5.79, 19.688], [10.485, 0.207, 21.856], [0.261, 8.204, 19.018], [3.68, 10.358, 15.629], [10.479, 4.022, 23.38], [5.23, 9.587, 21.567], [1.807, 1.61, 19.245], [5.191, 1.918, 19.225], [3.477, 9.534, 17.581], [10.264, 9.754, 17.83], [5.3, 6.933, 19.196], [8.573, 8.439, 17.841], [10.482, 6.833, 23.323], [3.482, 1.582, 23.329], [1.732, 4.336, 21.565], [6.978, 9.636, 18.169], [9.77, 8.258, 14.38], [8.734, 9.591, 21.563], [1.733, 1.61, 21.375], [8.734, 6.862, 21.368], [8.731, 2.87, 22.949], [10.482, 9.274, 23.38], [8.567, 1.809, 19.322], [6.978, 4.021, 23.376], [5.228, 1.608, 21.369], [6.982, 1.581, 23.32], [8.611, 6.968, 19.254], [1.886, 7.12, 19.305], [5.231, 6.859, 21.371], [8.394, 3.914, 14.468], [5.23, 2.871, 22.95], [8.731, 4.339, 21.561], [8.737, 1.611, 21.367], [10.481, 5.456, 21.854], [1.734, 6.858, 21.371], [6.982, 0.204, 21.854], [-0.022, 0.427, 19.686], [3.481, 4.024, 23.382], [0.102, 6.455, 15.122], [6.98, 5.456, 21.854], [3.481, 0.206, 21.86], [1.739, 5.615, 17.972], [10.077, 9.292, 15.888], [3.526, 0.478, 19.624], [3.598, 5.721, 19.7], [10.312, 2.889, 19.313], [1.734, 9.585, 21.563], [8.733, 8.123, 22.951], [6.92, 0.419, 19.762], [3.481, 6.831, 23.326], [10.482, 1.582, 23.326], [5.229, 4.337, 21.56], [3.564, 8.252, 19.211], [6.982, 9.272, 23.38], [5.978, 4.76, 14.917], [10.418, 5.773, 19.8], [6.854, 8.273, 19.607], [1.35, 8.29, 14.065], [4.782, 1.512, 15.88], [6.175, 8.882, 14.775], [4.217, 6.758, 14.685], [9.081, 5.3, 15.665], [2.466, 7.996, 16.786], [7.949, 6.899, 15.169], [0.934, 1.114, 15.412], [5.0, 5.837, 17.444], [4.048, 4.529, 13.909], [2.185, 6.767, 15.159], [2.772, 4.812, 15.788], [3.496, 4.442, 17.888], [1.925, 10.372, 14.1], [4.884, 8.662, 12.496], [8.959, 5.642, 17.679], [0.235, 4.637, 11.66], [8.594, 0.502, 17.776], [9.066, 8.565, 10.336], [1.854, 2.981, 17.671], [2.504, 1.778, 11.247], [0.11, 4.488, 18.252], [4.675, 2.87, 17.34], [8.55, 1.632, 12.5]]}, "run_times": ["melt and quench of 2 cells with the learned potential PET-MAD, 64 runs (167 atoms): 2,192 to 5,399 s each on 4 vCPUs (AMD EPYC, Intel Xeon).", "r²SCAN relaxation, 127 runs (167 atoms): 117 to 1,279 s each on 16 vCPUs (AMD EPYC, Intel Xeon).", "HSE06 single point, 4 runs (167 atoms): 496 to 995 s each on 16 vCPUs (AMD EPYC, Intel Xeon)."]}